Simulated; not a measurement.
{"reaction": "ZnCl2(OH2) → ZnCl2 + H2O", "what": "Loss of OH2 from aquadichlorozinc as a neutral molecule, in the gas", "ligands": {"OH2": "aqua"}, "about": "Each species is calculated as one uncharged molecule in vacuum, in its lowest form found, whatever its form in a real solid, liquid or vapour. Molecules are chosen to fill series, and some have never been made.", "series": ["Loss of OH2 from MCl2(OH2) as a neutral molecule, in the gas", "Loss of L from ZnCl2L as a neutral molecule, in the gas", "Loss of OH2 from Zn(OH2)Z2 as a neutral molecule, in the gas"], "method": {"program": "The DFT code, in Gaussian basis sets, with all electrons and scalar relativity (X2C).", "structures": "Shapes, conformers and spins were searched with the learned potential OrbMol-v2. The lowest few of each spin were then relaxed in PBE0-D3(BJ), which also gave the harmonic vibrations. That used x2c-TZVPPall on C and H, and the energies' basis on other atoms.", "energies": "Single points on those structures, each with a search for lower electronic states, in x2c-TZVPPall (quadruple zeta from K on) with added diffuse functions, and with no counterpoise correction. Open shells are unrestricted, and so is a singlet where that lowers it. Each species has the spin that is lowest in ωB97M-V, which is the main method. ωB97M(2) is a double hybrid.", "CCSD(T)": "On restricted Hartree–Fock orbitals, in x2c-TZVPPall, plus MP2's change on going to x2c-QZVPPall with added diffuse functions. Hf to Hg instead have cc-pwCVTZ-PP and cc-pwCVQZ-PP, with core potentials. The valence is correlated, with any shells just under it, and the rest is frozen. It isn't extrapolated to a complete basis.", "thermal_terms": "An ideal gas at 1 bar, of rigid rotors with PBE0-D3(BJ)'s unscaled harmonic vibrations. The entropy of modes under about 100 cm⁻¹ is damped by Grimme's formula. Only one conformer counts, so entropies and free energies of floppy molecules are rough. All the methods share these terms, and the spin–orbit shift.", "charges_and_bond_orders": "Intrinsic charges and spin populations come from the DFT code's own form of intrinsic atomic orbitals, and bond orders are Wiberg–Mayer indices in similar orbitals.", "spin_orbit_coupling": "Only degenerate radicals' first-order lowering is counted, from their PBE0 orbitals, or for a free atom from the DFT code's built-in PBE atom."}, "check_against_measurements": "This reaction counts as unchecked, as the check had too few cases like it. On 25 measured binding enthalpies of neutral ligands (mostly CO on transition metals, and amines and ethers on group 13), ωB97M-V is off by a mean of 13 kJ/mol (12%), and misses the marks that were set beforehand.", "check_of_the_search": "Of 139 random reactions that were searched again, with 2.5 times the effort and other random starts, 0 of 263 species and 2 of 32 saddles came out over 4 kJ/mol lower. The largest fall in a barrier was 41 kJ/mol (13%). The reaction enthalpies moved by a mean of 0.1 kJ/mol (0.04%). That leaves out 1 whose repeat hadn't ended.", "products_less_reactants": {"enthalpy_at_298_K_kJ_per_mol": {"ωB97M-V": 54.4, "PBE0-D3(BJ)": 52.6, "r²SCAN-D4": 57.6, "ωB97M(2)": 54.3, "CCSD(T)": 57.4}, "agreement": "The 5 values agree on its sign. They span 5 kJ/mol, or 9% of ωB97M-V's.", "its_parts_kJ_per_mol": {"ωB97M-V electronic energy": 59.5, "spin–orbit shift": 0.0, "PBE0-D3(BJ) zero-point energy": -7.4, "heating to 298 K": 2.3}, "PBE0-D3(BJ)_entropy_at_298_K_J_per_mol_K": 104, "ωB97M-V_Gibbs_energy_at_1_bar_kJ_per_mol": {"298 K": 23, "500 K": 2, "700 K": -19}, "D3(BJ)_dispersion's_part_of_PBE0's_value_kJ_per_mol": 5.1}, "the_broken_bond_in_PBE0-D3(BJ)": {"ligand": "OH2", "distances_Å": {"Zn–O": 2.136}, "bond_order": 0.12, "relaxed_force_constant_N_per_m": 54, "ligand's_intrinsic_charge_e": 0.04, "ligand's_Bader_charge_e": 0.06, "electronic_energy_to_part_the_unrelaxed_fragments_kJ_per_mol": 71, "their_relaxation_afterwards_kJ_per_mol": {"the rest": -12, "the ligand": -1}}, "ceilings_on_the_rate": {"method": "A rough ceiling, as no path was searched: the equilibrium constant, times the rate at which the two products would rejoin if every collision of hard spheres 5 Å across did so, and at most kT/h. A barrier to rejoining, a change of spin or the need to line up makes the real rate lower, perhaps by powers of ten. It's the forward rate alone, in the high-pressure limit, so a small molecule at a reactor's pressure can be far slower, and a surface far faster. The rates aren't checked against measurements, and an error of 10 kJ/mol changes one 8-fold at 300 °C. The methods share their entropies, whose error can be tenfold too, and isn't in the spread.", "200 °C": {"log10_of_the_rate_per_s": {"ωB97M-V": 9.5, "PBE0-D3(BJ)": 9.7, "r²SCAN-D4": 9.1, "ωB97M(2)": 9.5, "CCSD(T)": 9.1}, "spread_across_methods_in_powers_of_ten": 0.5, "in_ωB97M-V": {"set_by": "the products' parting", "ΔH_kJ_per_mol": 53, "log10_of_the_prefactor_of_exp(−ΔH/RT)_per_s": 15.3}}, "300 °C": {"log10_of_the_rate_per_s": {"ωB97M-V": 10.5, "PBE0-D3(BJ)": 10.6, "r²SCAN-D4": 10.2, "ωB97M(2)": 10.5, "CCSD(T)": 10.2}, "spread_across_methods_in_powers_of_ten": 0.5, "in_ωB97M-V": {"set_by": "the products' parting", "ΔH_kJ_per_mol": 52, "log10_of_the_prefactor_of_exp(−ΔH/RT)_per_s": 15.2}}, "400 °C": {"log10_of_the_rate_per_s": {"ωB97M-V": 11.2, "PBE0-D3(BJ)": 11.3, "r²SCAN-D4": 10.9, "ωB97M(2)": 11.2, "CCSD(T)": 10.9}, "spread_across_methods_in_powers_of_ten": 0.4, "in_ωB97M-V": {"set_by": "the products' parting", "ΔH_kJ_per_mol": 51, "log10_of_the_prefactor_of_exp(−ΔH/RT)_per_s": 15.1}}}, "species": [{"species": "ZnCl2(OH2)", "name": "aquadichlorozinc", "formula": "H2Cl2OZn", "spin": "singlet", "starts_relaxed": {"by the learned potential": 40, "by DFT, until clearly higher": 3}, "in_PBE0-D3(BJ)": {"bonds_to_the_centre": [{"ligand": "Cl", "count": 2, "distances_Å": {"Zn–Cl": 2.107}, "bond_order": 0.46, "relaxed_force_constant_N_per_m": 218, "ligand's_intrinsic_charge_e": -0.7}, {"ligand": "OH2", "count": 1, "distances_Å": {"Zn–O": 2.136}, "bond_order": 0.12, "relaxed_force_constant_N_per_m": 54, "ligand's_intrinsic_charge_e": 0.04}], "angles_degrees": {"Cl–Zn–Cl": [159], "Cl–Zn–O": [100, 101]}, "centre's_charge_e": {"intrinsic": 1.37, "Bader": 1.17}, "dipole_moment_D": 4.58, "highest_filled_level_eV": -8.52, "orbital_gap_eV": 7.17, "zero_point_energy_kJ_per_mol": 70.7, "entropy_at_298_K_J_per_mol_K": 359, "strongest_harmonic_infrared_bands_[cm⁻¹,km/mol]": [[309, 208], [468, 58], [527, 52], [1606, 122], [3940, 126]], "atoms_Å": "Zn 0.000 0.000 0.000; Cl 0.188 -1.737 1.179; Cl 0.581 1.663 -1.157; O -2.121 0.081 -0.241; H -2.457 0.538 -1.016; H -2.606 -0.741 -0.137"}}, {"species": "ZnCl2", "name": "zinc dichloride", "formula": "Cl2Zn", "spin": "singlet", "starts_relaxed": {"by the learned potential": 8, "by DFT, until clearly higher": 3}, "in_PBE0-D3(BJ)": {"bonds_to_the_centre": [{"ligand": "Cl", "count": 2, "distances_Å": {"Zn–Cl": 2.066}, "bond_order": 0.51, "relaxed_force_constant_N_per_m": 273, "ligand's_intrinsic_charge_e": -0.67}], "angles_degrees": {"Cl–Zn–Cl": [180]}, "centre's_charge_e": {"intrinsic": 1.34, "Bader": 1.11}, "dipole_moment_D": 0.0, "highest_filled_level_eV": -9.17, "orbital_gap_eV": 7.49, "zero_point_energy_kJ_per_mol": 6.6, "entropy_at_298_K_J_per_mol_K": 274, "strongest_harmonic_infrared_bands_[cm⁻¹,km/mol]": [[109, 24], [519, 76]], "atoms_Å": "Zn 0.000 0.000 0.000; Cl 1.932 -0.176 0.710; Cl -1.933 0.175 -0.709"}}, {"species": "H2O", "name": "water", "formula": "H2O", "smiles": "O", "spin": "singlet"}], "run_times": ["search over shapes, conformers and spins, with the learned potential OrbMol-v2, 3 runs (3 to 6 atoms): 10 to 40 s each on 4 vCPUs (AMD EPYC, Intel Xeon).", "PBE0-D3(BJ) relaxations and vibrations, in the DFT code, 3 runs (3 to 6 atoms): 7 to 193 s each on 4 vCPUs (AMD EPYC).", "single points in four functionals, with PBE0's charges and bond orders, in the DFT code, 3 runs (3 to 6 atoms): 13 to 61 s each on 4 vCPUs (AMD EPYC).", "CCSD(T) in a triple-zeta basis, and MP2 in a quadruple-zeta one, in the DFT code (6 atoms): 39 s on 8 vCPUs (AMD EPYC).", "CCSD(T) in a triple-zeta basis, and MP2 in a quadruple-zeta one, in the DFT code, 2 runs (3 atoms): 3 to 9 s each on 4 vCPUs (AMD EPYC).", "PBE0-D3(BJ) single points of the two unrelaxed fragments, in the DFT code (3 atoms): 9 s on 4 vCPUs (AMD EPYC)."]}